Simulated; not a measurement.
{"subject": "A step of wet etching: the Si–H bond of SiH(SiH₃)₂–H, attacked in water by F⁻ with NH₄⁺, with 3 further water molecules", "context": "The cluster is a free molecule that stands for one site of silicon, with no lattice to hold it. The etchant is met in ammonium fluoride. Clusters and etchants are crossed systematically, so this needn't be a workable etch, and one step's rate isn't a film's etch rate.", "cluster_smiles": "[SiH3][SiH:1]([SiH3])[H:2]", "etchant_smiles": "[F-:3].[NH4+]", "numbered_atoms": "1 is the centre, 2 leaves it, and 3 or an atom like it attacks. Protons on N, O, S and halogens are free to move, so the names are of the starting forms.", "total_charge": 0, "method": {"search": "A learned potential (OrbMol-v2), with a correction for the solvent that we fitted to DFT, searched at random for the complexes, intermediates and saddles, with protons passing directly or by way of the other molecules. It kept only paths on which the named etchant breaks the named bond, though a water may bind the centre too, and which leave the cluster's other bonds whole. So an attack by another of the molecules, on another bond or on a capping group may be faster. Most of that search ran on a quicker network that we taught to copy the potential, which then refined the lowest. All structures are closed shells, so no path by way of radicals, or of the solid's own electrons and holes, was searched.", "structures_and_vibrations": "B3LYP-D4 in PySCF, in a C-PCM continuum of water with SMD's radii (but at least 2 Å for metals), then converged the lowest candidates, followed each saddle downhill to both its ends by relaxations in short steps, and gave the vibrations, by differences of its forces. Its basis is def2-SVP on H to F, and def2-TZVP on heavier atoms without the main groups' f functions, with diffuse functions on N, chalcogens and halogens. Every structure, vibration and energy here is from DFT or beyond. ", "energies": "Final energies are single points by PySCF, in the def2-TZVPD basis with density fitting, in SMD's continuum of water at 25 °C, with SMD18's radii for Br and I and at least 2 Å for each metal. Elements past Kr have def2's scalar-relativistic core potentials, and there is no other relativity, no spin–orbit coupling and no counterpoise correction. The second continuum is C-PCM, with 1.2 times the van der Waals radii (1.32 Å for H, and at least 2.4 Å for metals) and no surface tensions. The values in a vacuum are on the same structures. There most ions with two or more negative charges don't bind their last electrons, which only the basis holds in. CCSD(T) is a composite estimate of its basis limit in a vacuum, with ωB97M-V's solvation energy added: Hartree–Fock in quadruple zeta, MP2's correlation extrapolated from triple and quadruple zeta (both by PySCF), and Psi4's DLPNO-CCSD(T) less its local MP2 in triple zeta, with its normal cut-offs, but for a tight one on pairs and looser ones on triples. The bases are jun-cc-pV(n+d)Z for H, B to F and Al to Cl, cc-pwCVnZ for the d block, and aug-cc-pwCVnZ less its highest diffuse shell for the heavier p block, with core potentials from Cu on. The d block's outer cores and the heavier p block's d shells are correlated, and other cores are frozen. On 14 small reactions of ours, the local approximation was 0.014 eV (0.6% of their mean size) from canonical CCSD(T) on average, and at most 0.04 eV (3%), and bound every complex a little too weakly.", "charges_and_bond_orders": "Charges, Wiberg's bond orders (both in intrinsic atomic orbitals) and frontier levels are ωB97M-V's in SMD. Atoms are numbered by their lines in that point's own structure, and angles are in degrees.", "free_energies": "A free energy adds to each method's energy the zero-point and thermal terms of a rigid rotor and harmonic oscillator, with Grimme's free-rotor entropy for soft modes, at 1 mol/L. Each state is the lowest arrangement that was found for it, with no symmetry number or entropy of conformers, so values are for one bond. Changes of conformer and of hydrogen bonds, the moves of protons away from an intermediate's centre or within the reactants' and products' complexes, and a metal's uptake of water are all taken to be fast.", "barriers_and_rates": "The barrier is the largest rise in free energy along the path, from the separate reactants, their complex, or any intermediate that is reached before that rise's top. B3LYP-D4, with estimated thermal terms, judges which minima off the path are so reached. But where such a minimum seemed deep enough to raise the barrier, and its way in lay within about 30 kJ/mol of that top, ωB97M-V at 25 °C settles it for all methods. Every method's barrier is along the path that is lowest by ωB97M-V, which needn't be its own lowest. Rates are Eyring's, with no tunnelling or recrossing. The continuum is that of pure water at 25 °C at every temperature, which is a rough stand-in for a hot or concentrated bath, and its own entropy is counted in the energy. Bringing molecules together costs a gas's entropy here, so a barrier from the separate reactants probably grows too fast with temperature, by roughly 15 kJ/mol in 100 K, and these rates give no reliable activation energy."}, "known_errors": "These calculations missed their check against measurements, in every method. On 31 measured rates of molecules in water, ωB97M-V's barriers are 13 kJ/mol (17%) off on average, which is over a hundredfold in rate. It orders 49 of 53 clearly different pairs of molecules' rates rightly, but its differences are about as far off as the measured ones are large. Against 19 etch rates of Si, Ge and their compounds, each taken as one site's barrier, it's 27 kJ/mol (30%) off, and orders only 16 of 21 clear pairs rightly, so it doesn't predict selectivities. Its 22 activation energies are 30 kJ/mol (51%) too low on average. No molecule tested an oxidation, fluoride's attack on Si, or any bond of Si or Ge but Si–O, and nothing tested HfO₂, ZrO₂, a low-k film or any III–V compound but AlN. For Si–Si and Si–H bonds, ωB97M-V's barriers are 4 kJ/mol (5%) off on average against five etch rates of silicon, in baths with no oxidant. In our own tests, three new searches in place of the one, with an earlier and less thorough way of following them up, moved 102 barriers by 4 kJ/mol (6%) on average, 13 of them by over 10, and by at most 26. Converging and vibrating the structures again in a triple-zeta basis on every atom moved 21 smaller cases' barriers by 1.2 kJ/mol (1.4%) on average, and by at most 4. The forces leave out the grid's response. Adding it, on a finer grid, moved 34 structures' free energies by 0.3 kJ/mol on average (0.4% of a typical barrier), and by at most 3.", "separate_reactants": {"about": "The zero of every level is the cluster alone at 1 mol/L, and the etchant together with its waters at 1 mol/L, each in the continuum. That leaves out the coming together of F⁻ and NH₄⁺ from a dilute bath, whose free energy is −6 kJ/mol by ωB97M-V at 1 mol/L, from three waters round each. The etchant's waters are arranged as in a further search, for forms with fewer hydrogen bonds, whose softer vibrations lower the free energy. ", "cluster": {"centre": "Si2", "centre's_charge": 0.2, "centre's_neighbours": [{"atoms": "Si2–H7", "group": "H, which leaves", "length_ang": 1.489, "bond_order": 0.96, "charge": -0.11}, {"atoms": "Si2–Si1", "group": "SiH₃", "length_ang": 2.347, "bond_order": 1.01, "charge": 0.4, "angle_from_the_leaving_atom": 110}, {"atoms": "Si2–Si3", "group": "SiH₃", "length_ang": 2.348, "bond_order": 1.01, "charge": 0.4, "angle_from_the_leaving_atom": 110}, {"atoms": "Si2–H8", "group": "H", "length_ang": 1.489, "bond_order": 0.96, "charge": -0.11, "angle_from_the_leaving_atom": 108}], "highest_filled_eV": -9.796, "lowest_empty_eV": 1.121}, "etchant_with_its_waters": {"molecules": "F⁻ + NH₄⁺ + 3 H₂O", "highest_filled_eV": -11.274, "imaginary_modes_counted_as_real_per_cm": ["50i", "33i", "23i", "15i"]}}, "mechanism": "associative: the centre takes a new group, and the bond breaks afterwards", "lowest_path_found": [{"point": "the reactants' complex", "molecules": "Si₃H₈ + F⁻ + NH₄⁺ + 3 H₂O", "free_energy_at_25_C_kJ_per_mol": {"ωB97M-V": 39.3, "PBE0-D3(BJ)": 35.6, "r²SCAN-D4": 37.7, "LC-ωPBE-D3(BJ)": 39.6, "CCSD(T)": 42.8, "ωB97M-V in C-PCM": 40.9}, "energy_without_thermal_terms_by_ωB97M-V_kJ_per_mol": -24.5, "centre": "Si2", "centre's_charge": 0.2, "centre's_neighbours": [{"atoms": "Si2–H4", "group": "H, which leaves", "length_ang": 1.485, "bond_order": 0.96, "charge": -0.12}, {"atoms": "Si2–Si1", "group": "SiH₃", "length_ang": 2.347, "bond_order": 1.01, "charge": 0.4, "angle_from_the_leaving_atom": 110}, {"atoms": "Si2–Si3", "group": "SiH₃", "length_ang": 2.348, "bond_order": 1.01, "charge": 0.4, "angle_from_the_leaving_atom": 111}, {"atoms": "Si2–H13", "group": "H", "length_ang": 1.49, "bond_order": 0.96, "charge": -0.11, "angle_from_the_leaving_atom": 108}], "imaginary_modes_counted_as_real_per_cm": ["3i"]}, {"point": "saddle 1", "what": "Between the two ends of its descents, Si2–F5 forms.", "unstable_mode_per_cm": "97i", "that_mode_mostly_changes": ["Si2–F5"], "free_energy_at_25_C_kJ_per_mol": {"ωB97M-V": 80.0, "PBE0-D3(BJ)": 81.7, "r²SCAN-D4": 80.7, "LC-ωPBE-D3(BJ)": 86.7, "CCSD(T)": 94.3, "ωB97M-V in C-PCM": 74.0}, "energy_without_thermal_terms_by_ωB97M-V_kJ_per_mol": 4.6, "centre": "Si2", "centre's_charge": 0.3, "centre's_neighbours": [{"atoms": "Si2–H4", "group": "H, which leaves", "length_ang": 1.534, "bond_order": 0.85, "charge": -0.23}, {"atoms": "Si2–Si1", "group": "SiH₃", "length_ang": 2.34, "bond_order": 1.0, "charge": 0.39, "angle_from_the_leaving_atom": 95}, {"atoms": "Si2–Si3", "group": "SiH₃", "length_ang": 2.34, "bond_order": 1.0, "charge": 0.39, "angle_from_the_leaving_atom": 96}, {"atoms": "Si2–F5", "group": "F", "length_ang": 2.254, "bond_order": 0.14, "charge": -0.73, "hydrogen_bonds_accepted": 1, "angle_from_the_leaving_atom": 178}, {"atoms": "Si2–H13", "group": "H", "length_ang": 1.484, "bond_order": 0.94, "charge": -0.13, "angle_from_the_leaving_atom": 99}]}, {"point": "intermediate 1", "what": "an adduct", "molecules": "Si₃H₈F⁻ + NH₄⁺ + 3 H₂O", "free_energy_at_25_C_kJ_per_mol": {"ωB97M-V": 71.8, "PBE0-D3(BJ)": 74.0, "r²SCAN-D4": 73.3, "LC-ωPBE-D3(BJ)": 80.5, "CCSD(T)": 86.1, "ωB97M-V in C-PCM": 66.0}, "energy_without_thermal_terms_by_ωB97M-V_kJ_per_mol": -4.1, "centre": "Si2", "centre's_charge": 0.39, "centre's_neighbours": [{"atoms": "Si2–H4", "group": "H, which leaves", "length_ang": 1.565, "bond_order": 0.78, "charge": -0.27}, {"atoms": "Si2–Si1", "group": "SiH₃", "length_ang": 2.344, "bond_order": 0.98, "charge": 0.35, "angle_from_the_leaving_atom": 90}, {"atoms": "Si2–Si3", "group": "SiH₃", "length_ang": 2.344, "bond_order": 0.98, "charge": 0.35, "angle_from_the_leaving_atom": 90}, {"atoms": "Si2–F5", "group": "F", "length_ang": 1.958, "bond_order": 0.24, "charge": -0.69, "hydrogen_bonds_accepted": 1, "angle_from_the_leaving_atom": 179}, {"atoms": "Si2–H13", "group": "H", "length_ang": 1.491, "bond_order": 0.92, "charge": -0.15, "angle_from_the_leaving_atom": 94}]}, {"point": "saddle 2", "what": "Between the two ends of its descents, Si2–H4 breaks and H17 moves from N6 to H4.", "unstable_mode_per_cm": "434i", "that_mode_mostly_changes": ["N6–H17", "H4–H17"], "free_energy_at_25_C_kJ_per_mol": {"ωB97M-V": 112.5, "PBE0-D3(BJ)": 106.1, "r²SCAN-D4": 98.5, "LC-ωPBE-D3(BJ)": 119.2, "CCSD(T)": 121.1, "ωB97M-V in C-PCM": 109.2}, "energy_without_thermal_terms_by_ωB97M-V_kJ_per_mol": 57.8, "centre": "Si2", "centre's_charge": 0.59, "centre's_neighbours": [{"atoms": "Si2–H4", "group": "H₂, which leaves", "length_ang": 1.941, "bond_order": 0.25, "charge": -0.23}, {"atoms": "Si2–Si1", "group": "SiH₃", "length_ang": 2.342, "bond_order": 0.98, "charge": 0.38, "angle_from_the_leaving_atom": 80}, {"atoms": "Si2–Si3", "group": "SiH₃", "length_ang": 2.342, "bond_order": 0.98, "charge": 0.37, "angle_from_the_leaving_atom": 79}, {"atoms": "Si2–F5", "group": "F", "length_ang": 1.73, "bond_order": 0.45, "charge": -0.6, "hydrogen_bonds_accepted": 2, "angle_from_the_leaving_atom": 177}, {"atoms": "Si2–H13", "group": "H", "length_ang": 1.482, "bond_order": 0.92, "charge": -0.13, "angle_from_the_leaving_atom": 80}], "other_changing_bonds": [{"atoms": "H4–H17", "length_ang": 0.952, "bond_order": 0.52}, {"atoms": "N6–H17", "length_ang": 1.431, "bond_order": 0.34}], "other_imaginary_modes_counted_as_real_per_cm": ["33i"]}, {"point": "the products' complex", "molecules": "Si₃H₈OF⁻ + NH₄⁺ + H₂ + 2 H₂O", "free_energy_at_25_C_kJ_per_mol": {"ωB97M-V": 5.3, "PBE0-D3(BJ)": 19.4, "r²SCAN-D4": 8.4, "LC-ωPBE-D3(BJ)": 14.8, "CCSD(T)": 19.3, "ωB97M-V in C-PCM": -3.6}, "energy_without_thermal_terms_by_ωB97M-V_kJ_per_mol": -51.1, "centre": "Si2", "centre's_charge": 0.74, "centre's_neighbours": [{"atoms": "Si2–H4", "group": "H₂, which leaves", "length_ang": 3.597, "bond_order": 0, "charge": 0.0}, {"atoms": "Si2–Si1", "group": "SiH₃", "length_ang": 2.35, "bond_order": 0.95, "charge": 0.35}, {"atoms": "Si2–Si3", "group": "SiH₃", "length_ang": 2.355, "bond_order": 0.95, "charge": 0.32}, {"atoms": "Si2–F5", "group": "F", "length_ang": 1.946, "bond_order": 0.3, "charge": -0.67, "hydrogen_bonds_accepted": 1}, {"atoms": "Si2–O9", "group": "OH", "length_ang": 1.795, "bond_order": 0.53, "charge": -0.91, "hydrogen_bonds_accepted": 1}, {"atoms": "Si2–H13", "group": "H", "length_ang": 1.485, "bond_order": 0.9, "charge": -0.17}]}], "barrier": {"at_25_C_kJ_per_mol": {"ωB97M-V": 112.5, "PBE0-D3(BJ)": 106.1, "r²SCAN-D4": 98.5, "LC-ωPBE-D3(BJ)": 119.2, "CCSD(T)": 121.1, "ωB97M-V in C-PCM": 109.2}, "range_over_the_methods_kJ_per_mol": 22.6, "that_range_as_percent_of_ωB97M-V's_barrier": 20, "by_ωB97M-V_it_runs": "from the separate reactants to saddle 2", "its_parts_by_ωB97M-V_kJ_per_mol": {"energy_in_a_vacuum": -20.9, "the_continuum": 78.8, "zero_point_energy": -1.3, "thermal_enthalpy": -1.4, "minus_T_times_entropy": 57.3}, "the_same_rise_by_the_structures'_B3LYP-D4_kJ_per_mol": 122.9}, "rates": [{"celsius": 25, "barrier_by_ωB97M-V_kJ_per_mol": 112.5, "log10_of_the_rate_per_second_with_1_mol_per_L_of_etchant_with_its_parts_together": {"ωB97M-V": -6.9, "PBE0-D3(BJ)": -5.8, "r²SCAN-D4": -4.5, "LC-ωPBE-D3(BJ)": -8.1, "CCSD(T)": -8.4, "ωB97M-V in C-PCM": -6.3}}, {"celsius": 80, "barrier_by_ωB97M-V_kJ_per_mol": 122.7, "log10_of_the_rate_per_second_with_1_mol_per_L_of_etchant_with_its_parts_together": {"ωB97M-V": -5.3, "PBE0-D3(BJ)": -4.3, "r²SCAN-D4": -3.2, "LC-ωPBE-D3(BJ)": -6.3, "CCSD(T)": -6.6, "ωB97M-V in C-PCM": -4.8}}], "net_reaction": {"about": "That bond's reaction with the neutral reagent, between separate molecules in the continuum with no explicit water, each at 1 mol/L but for water, which is pure. Against eight measured equilibria, ωB97M-V's net reactions are 28 kJ/mol (109%) too favourable for the four in which HF replaces a borate's OH, and 6 (47%) off on average for the rest. Against the NBS tables (Wagman et al., J. Phys. Chem. Ref. Data 11, Suppl. 2, 1982), ωB97M-V in SMD hydrates a lone HF 14 kJ/mol (43%) too weakly, and a water 4 kJ/mol (16%) too strongly, which by itself makes the side with HF too high.", "smiles": "F + [SiH3][SiH2][SiH3] >> F[SiH]([SiH3])[SiH3] + [H][H]", "free_energy_at_25_C_kJ_per_mol": {"ωB97M-V": -73.3, "PBE0-D3(BJ)": -63.7, "r²SCAN-D4": -78.0, "LC-ωPBE-D3(BJ)": -67.9, "CCSD(T)": -70.8, "ωB97M-V in C-PCM": -77.9}, "energy_without_thermal_terms_by_ωB97M-V_kJ_per_mol": -69.1}, "starts_in_the_search": 10262, "series": ["Si–H, with H or SiH₃ on the centre, in which what changes is the number of SiH₃ groups on the centre", "MH–H with two M′H₃ groups, in which what changes is the elements M and M′", "SiH(SiH₃)₂–H with each etchant"], "structures_ang": {"the separate cluster": ["Si 0.111 -1.782 0.814", "Si -0.860 0.305 0.353", "Si 0.521 1.559 -1.073", "H 0.327 -2.533 -0.451", "H 1.427 -1.596 1.481", "H -0.759 -2.597 1.703", "H -2.189 0.105 -0.289", "H -1.071 1.049 1.626", "H -0.070 2.893 -1.359", "H 0.709 0.839 -2.360", "H 1.854 1.757 -0.445"], "the reactants' complex": ["Si -1.669 1.653 -1.515", "Si -2.046 -0.258 -0.206", "Si -2.536 0.350 2.008", "H -0.856 -1.146 -0.252", "F 2.141 0.238 -1.066", "N 1.873 -2.169 -0.108", "O 1.404 1.219 1.215", "O 1.769 0.685 -3.602", "O 0.883 -1.197 2.380", "H -2.909 2.470 -1.588", "H -0.594 2.485 -0.914", "H -1.265 1.289 -2.900", "H -3.199 -1.014 -0.769", "H -2.644 -0.843 2.889", "H -3.834 1.075 2.042", "H -1.486 1.251 2.549", "H 2.756 -2.688 -0.079", "H 1.180 -2.720 -0.624", "H 2.011 -1.218 -0.577", "H 1.530 -1.995 0.862", "H 0.644 1.805 1.084", "H 1.665 0.910 0.301", "H 0.822 0.849 -3.719", "H 1.881 0.524 -2.625", "H 1.445 -1.283 3.164", "H 1.034 -0.274 2.051"], "saddle 1": ["Si 2.167 -0.438 -0.043", "Si 2.099 1.750 -0.870", "Si 0.304 2.395 -2.226", "H 3.077 1.495 -2.024", "F 0.720 2.174 0.862", "N -1.216 -1.394 2.517", "O -1.378 0.825 0.844", "O -1.533 -1.014 -1.174", "O -0.887 -3.176 0.360", "H 1.823 -1.386 -1.141", "H 3.561 -0.769 0.375", "H 1.283 -0.748 1.108", "H 2.862 2.803 -0.155", "H -0.886 2.957 -1.535", "H 0.752 3.409 -3.225", "H -0.158 1.212 -3.010", "H -1.311 -0.491 1.987", "H -0.393 -1.354 3.127", "H -2.051 -1.558 3.089", "H -1.101 -2.167 1.818", "H -0.533 1.402 0.854", "H -2.127 1.437 0.894", "H -0.925 -0.770 -1.887", "H -1.460 -0.287 -0.505", "H -1.576 -3.848 0.248", "H -1.112 -2.460 -0.289"], "intermediate 1": ["Si 2.165 -0.445 -0.040", "Si 1.994 1.790 -0.727", "Si 0.320 2.389 -2.255", "H 2.968 1.492 -1.916", "F 0.797 2.182 0.772", "N -1.189 -1.402 2.531", "O -1.405 0.844 0.867", "O -1.549 -1.001 -1.179", "O -0.920 -3.167 0.361", "H 1.787 -1.344 -1.169", "H 3.586 -0.772 0.286", "H 1.357 -0.865 1.139", "H 2.875 2.832 -0.125", "H -0.974 2.876 -1.698", "H 0.809 3.449 -3.186", "H -0.002 1.206 -3.110", "H -1.300 -0.495 2.017", "H -0.346 -1.368 3.115", "H -2.005 -1.570 3.129", "H -1.099 -2.168 1.821", "H -0.575 1.403 0.844", "H -2.146 1.465 0.929", "H -0.908 -0.772 -1.868", "H -1.483 -0.277 -0.509", "H -1.616 -3.832 0.257", "H -1.144 -2.450 -0.286"], "saddle 2": ["Si 1.414 2.274 0.137", "Si 1.094 -0.020 0.482", "Si -1.097 -0.760 0.856", "H 0.801 0.635 2.285", "F 1.411 -0.649 -1.099", "N -0.528 2.150 3.557", "O -0.449 0.317 -3.109", "O 0.610 -3.189 -2.010", "O -1.553 -2.245 -3.443", "H 0.181 3.010 0.521", "H 1.721 2.598 -1.284", "H 2.533 2.778 0.978", "H 2.171 -0.743 1.200", "H -1.669 -1.483 -0.310", "H -1.968 0.410 1.148", "H -1.142 -1.671 2.031", "H 0.270 1.241 2.793", "H 0.040 2.933 3.893", "H -0.939 1.678 4.367", "H -1.286 2.524 2.980", "H -0.899 -0.539 -3.288", "H 0.271 0.071 -2.503", "H 0.953 -2.349 -1.649", "H 0.361 -3.709 -1.230", "H -0.810 -2.676 -2.955", "H -1.489 -2.584 -4.348"], "the products' complex": ["Si 1.309 2.102 -2.258", "Si 0.205 0.667 -0.762", "Si 1.415 -0.071 1.119", "H 1.764 3.422 0.946", "F 1.208 -0.731 -1.671", "N -1.834 -2.447 1.007", "O -2.392 0.250 1.615", "O -0.135 -2.951 -1.187", "O -0.867 1.843 0.067", "H 1.004 1.745 -3.675", "H 2.789 2.002 -2.108", "H 0.958 3.544 -2.097", "H -0.989 -0.081 -1.230", "H 1.117 -1.498 1.440", "H 1.138 0.706 2.364", "H 2.885 0.007 0.884", "H -1.191 -2.591 0.189", "H -1.401 -2.845 1.847", "H -2.719 -2.936 0.831", "H -2.030 -1.428 1.173", "H -1.883 0.910 1.067", "H -3.326 0.459 1.464", "H 0.419 -2.157 -1.398", "H 0.497 -3.649 -0.961", "H 2.467 3.192 0.767", "H -0.409 2.536 0.567"]}, "run_times": ["search by a learned potential (OrbMol-v2) plus a model of solvation (26 atoms): 572 s on 32 vCPUs (AMD EPYC).", "convergence of saddles, with the descents to their ends, by B3LYP-D4 in C-PCM water, in PySCF, 3 runs (26 atoms): 447 to 935 s each on 8 vCPUs (AMD EPYC, Intel Xeon).", "relaxation of the lowest candidates by B3LYP-D4 in C-PCM water, in PySCF, 4 runs (26 atoms): 32 to 385 s each on 8 vCPUs (AMD EPYC, Intel Xeon).", "vibrations by B3LYP-D4 in C-PCM water, in PySCF, 5 runs (26 atoms): 544 to 828 s each on 16 vCPUs (AMD EPYC, Intel Xeon).", "search by a learned potential (OrbMol-v2) plus a model of solvation, 3 runs (11 to 15 atoms): 21 to 397 s each on 16 vCPUs (AMD EPYC).", "relaxation of the lowest candidates by B3LYP-D4 in C-PCM water, in PySCF, 5 runs (2 to 15 atoms): 12 to 152 s each on 4 vCPUs (AMD EPYC).", "vibrations by B3LYP-D4 in C-PCM water, in PySCF, 5 runs (2 to 15 atoms): 4 to 250 s each on 4 vCPUs (AMD EPYC).", "search by a learned potential (OrbMol-v2) plus a model of solvation, 2 runs (2 atoms): 11 to 13 s each on 4 vCPUs (AMD EPYC).", "def2-TZVPD single points in PySCF, in four functionals in SMD water, and in ωB97M-V also in C-PCM and a vacuum, 10 runs (2 to 26 atoms): 5 to 593 s each on 4 vCPUs (AMD EPYC, Intel Xeon)."]}